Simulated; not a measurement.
{"formula": "LuScIn", "space_group": "P6_3/mmc", "property": "electric field gradients and quadrupole couplings", "method": {"name": "r²SCAN", "program": "dft", "known_error": "In our tests on 74 crystals, none a known magnet or with a U, 83 quadrupole couplings lay typically 10% from the measured ones, but small ones can be far off, and in four salts with nearly degenerate d orbitals Fe's Mössbauer splittings were mostly 1.6 to 3 times too large."}, "notes": ["The gradients are for atoms at rest. Vzz is the tensor's principal value of largest size. A coupling is the size of eQVzz/h, for the isotope's tabulated quadrupole moment Q (Stone, IAEA, INDC(NDS)-0833, 2021).", "Spin–orbit coupling is left out, which can move the gradients at and beside Lu and In. In our tests it moved some heavy elements' by next to nothing, and Bi's in Bi₂Se₃ by over half.", "The gradients are those of the magnetic state, whose order, uneven filling of the orbitals or slight distortion can give a site a gradient or an asymmetry that the structure's symmetry forbids. Where it makes a site's atoms differ, the largest is given. An NQR line leaves out the hyperfine field of that order, which would split it."], "caution": "Some of these results are doubtful; see the notes after them.", "values": {"sites": {"Lu": {"Vzz_1e21_V_per_m2": -6.82, "asymmetry": 0.0, "isotope": "175Lu", "quadrupole_coupling_size_MHz": 576, "highest_NQR_line_MHz": 123}, "Sc": {"Vzz_1e21_V_per_m2": 1.92, "asymmetry": 0.0, "isotope": "45Sc", "quadrupole_coupling_size_MHz": 10.2, "highest_NQR_line_MHz": 2.19}, "In": {"Vzz_1e21_V_per_m2": 3.99, "asymmetry": 0.0, "Vzz_axis": "along c (towards a neighbouring Sc)", "isotope": "115In", "quadrupole_coupling_size_MHz": 74.5, "highest_NQR_line_MHz": 12.4}}}, "structure": {"cell": {"a": 5.107, "c": 6.492}, "sites": [["Lu", "2a", 0, 0, 0], ["Sc", "2c", "1/3", "2/3", 0.25], ["In", "2d", "1/3", "2/3", 0.75]], "relaxed_in": "r²SCAN", "starting_structure": "a calculated one from the Open Quantum Materials Database"}, "ground_state": {"method": "r²SCAN", "program": "dft", "energy_above_hull_meV_per_atom": 0, "magnetic_order": "ferromagnetic", "kind_of_order_is_decided_in_this_method": false}, "notes_on_the_results": {"notes": ["By Löwdin's projections, In's p orbital along the axis of Vzz holds 0.91 electrons, and the two across it 0.97 each on average. These counts move charge from anions to cations, so they compare only between sites with like neighbours, and to about 0.03 electron. In our tests an imbalance of under 0.2 electron followed the gradient poorly.", "At Lu and Sc, a coarser mesh of k-points may change the gradient by up to a quarter, or by 0.04 × 10²¹ V/m² where it is small.", "The remaining notes are on the crystal's structure and ground state.", "The magnetic order is undecided, since the lowest states are too close to rank with confidence. DFT often gives a metal weak moments that the real one lacks, so this one's may not be real."]}, "run_times": {"this_property": ["r²SCAN single point with electric field gradients, 2 runs (6 atoms, spin-polarised): 45 s (1,690 k-points) and 68 s (3,328 k-points) on 16 vCPUs (Intel Xeon).", "r²SCAN single point (6 atoms, 1,152 k-points, spin-polarised): 2.8 min on 4 vCPUs (Intel Xeon).", "Together these used 41 vCPU-minutes."]}}